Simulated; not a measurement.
{"material": "amorphous SiO₂/largely crystalline HfO₂ with an oxide layer of 75% Rb and 25% Ta", "family": "dipole layers between amorphous silica and largely crystalline hafnia", "design": {"dopant": "Ta", "codopant": "Rb", "share": 75}, "added_cations_1e14_per_cm2": {"Rb": 5.44, "Ta": 1.81}, "method": "Learned potentials made this structure. NEP89 quenched the two films, and PET-MAD relaxed them, and then, with every mass set to 25 u, melted the middle of the stack at 5000 K, held it at 3200 K for 4.5 ps, cooled it to 1400 K in 9 ps and then to 100 K, and relaxed it. r²SCAN at 500 eV (PAW, Γ point, dipole correction) then relaxed it for up to 12 steps, towards 0.12 eV/Å. Atoms tagged 0 stayed where the potentials put them, and those tagged 2 moved as one body. The undoped stacks' and crystalline oxides' values were calculated beforehand in the DFT code, with the same PAW files. A threshold shift is the vacuum step of a blank, which is the same stack with a layer of HfO₂, less this stack's.", "check_against_measurements": "This method missed its check: for six elements, differences between mean shifts were 0.32 V off, where 0.25 was allowed and predicting no change gives 0.44. That supports a large change's direction, and not its size. The other quantities are unchecked. No measured shift was compared for Rb.", "limits": "There is no silicon channel, gate metal or fixed charge, and the layer was put at the interface by hand. The potentials have no explicit long-range electrostatics. PET-MAD's energies favour large dipoles more than r²SCAN's do, so it probably exaggerates differences between layers. The slab's free faces can set its gap. The melt's height is fixed by an assumed volume for each oxide, which the added thickness mostly repeats.", "note": "This is one small glass. Its step scatters from glass to glass by 0.6 to 1.2 V, depending on the layer, so only the mean of many is a prediction. A state's shares are as the DFT code divides it among the atoms, and another division would give other shares.", "zero_of_the_shifts": "The blank only adds HfO₂ to HfO₂, which should shift nothing, yet its vacuum step lies 0.26 ± 0.05 V from that of the stack with no layer, for an unknown cause. So the zero of these shifts is unsure by about that much, and those from the blank were mostly more negative than the measured ones.", "threshold_shift_of_all_cells_V": {"mean": -1.514, "standard_error": 0.102, "cells": 122, "mean_from_the_stack_with_no_layer": -1.242}, "r2SCAN": {"vacuum_step_hafnia_less_silica_eV": -1.673, "slab_gap_eV": 3.687, "highest_filled_state_shares": {"Si": 0.05, "O": 0.93, "Hf": 0.0, "Rb": 0.02, "Ta": 0.0}, "lowest_empty_state_shares": {"Si": 0.0, "O": 0.39, "Hf": 0.61, "Rb": 0.0, "Ta": 0.0}, "threshold_shift_V": 0.28, "largest_force_left_eV_per_angstrom": 0.524, "dopants": {"Rb": {"effective_coordination_number": 4.97, "oxygen_bond_angstrom": 2.866, "share_of_its_oxygens_on_Si": 0.57, "share_of_its_oxygens_on_Hf": 0.35}, "Ta": {"effective_coordination_number": 4.85, "oxygen_bond_angstrom": 1.932, "share_of_its_oxygens_on_Si": 0.2, "share_of_its_oxygens_on_Hf": 0.6}}, "Si_O_Si_bridges": 47, "oxygens_on_one_Si": 3, "O_O_bonds": 0}, "structure_from_the_learned_potentials": {"cell_angstrom": [10.5, 10.5, 29.0], "elements": "Si O O O O O O O O O Si Si O Si O O O O O Si O O Si Si Si O O Si O O O O O Si Si Si Si O O O Si O Si O O Si O Si O O O O O O O Si Si O O Si O Si Si O O Si O O O O O Si Hf Hf O Hf Hf O O O Hf O Hf O O O O O O O O O O O Hf Hf O O O O O O O O O O O Hf O O O Hf O Hf Hf O Hf O O Hf O Hf Hf O O Hf O O Hf O O Hf Hf O Hf O O O Hf O Hf O O Hf Rb O O Rb O Rb O Rb O O O Rb Ta Ta O Rb", "tags": "0100100000001111101000011001101000111101010101101010101100100110000111101112121222122222222111221122211212211212121112121222111221112121111212211111111111111111", "positions_angstrom": [[1.001, 0.464, 6.058], [0.665, 9.234, 10.034], [0.733, 9.462, 5.432], [10.414, 1.648, 5.717], [2.769, 8.936, 11.643], [9.079, 9.995, 8.396], [3.467, 5.588, 7.271], [7.79, 6.24, 5.07], [2.524, 7.428, 5.445], [0.857, 7.606, 7.383], [3.625, 1.691, 6.522], [9.263, 5.832, 5.653], [9.456, 3.157, 11.422], [4.192, 9.565, 11.376], [8.563, 1.133, 12.151], [7.358, 4.125, 12.049], [7.174, 6.624, 11.508], [1.061, 4.887, 7.62], [0.52, 9.62, 12.832], [0.24, 6.236, 8.013], [2.949, 3.075, 7.009], [9.174, 3.035, 7.75], [0.988, 7.881, 5.781], [8.04, 5.272, 11.129], [3.116, 4.554, 11.028], [4.939, 6.402, 5.122], [7.831, 2.153, 5.692], [10.057, 1.671, 11.586], [0.196, 6.367, 9.582], [4.55, 7.909, 7.202], [4.85, 1.86, 9.875], [6.599, 3.22, 7.75], [0.977, 0.293, 7.664], [2.572, 4.368, 7.883], [7.746, 2.523, 11.563], [0.069, 10.402, 9.02], [0.441, 5.976, 11.111], [7.424, 8.973, 10.236], [10.41, 6.859, 5.061], [5.394, 8.562, 11.874], [3.802, 6.824, 6.237], [6.195, 2.056, 12.16], [9.294, 2.764, 6.126], [8.032, 4.834, 9.544], [5.089, 1.95, 5.854], [6.384, 7.83, 10.786], [2.977, 4.18, 9.423], [7.906, 3.385, 8.727], [3.957, 5.744, 11.563], [3.947, 0.714, 7.756], [4.184, 0.536, 12.076], [9.305, 6.053, 7.277], [10.476, 1.12, 10.097], [6.349, 5.993, 7.232], [1.479, 4.771, 11.383], [4.732, 1.974, 11.478], [7.565, 9.588, 8.726], [6.233, 4.165, 5.296], [0.908, 7.29, 11.9], [6.339, 5.727, 5.626], [6.504, 0.295, 8.5], [4.976, 0.551, 8.953], [1.164, 8.851, 11.561], [2.498, 0.951, 5.61], [7.126, 8.416, 7.707], [6.422, 2.822, 6.163], [9.533, 4.225, 5.401], [9.484, 5.697, 11.741], [5.636, 7.186, 9.508], [7.602, 2.344, 9.928], [4.469, 9.768, 9.796], [5.906, 7.376, 7.938], [1.686, 2.523, 19.963], [8.67, 2.811, 19.745], [8.861, 9.272, 18.209], [8.792, 6.983, 23.511], [6.904, 5.481, 18.052], [1.788, 8.238, 21.926], [3.49, 9.394, 20.216], [1.791, 0.263, 22.121], [3.54, 9.65, 22.41], [5.29, 8.238, 21.928], [5.239, 8.13, 19.702], [0.044, 5.834, 23.934], [3.54, 3.027, 23.881], [8.791, 5.511, 22.125], [0.041, 8.273, 23.883], [5.289, 2.987, 21.925], [7.037, 3.026, 23.88], [7.04, 8.276, 23.886], [3.542, 0.587, 23.935], [1.786, 9.364, 18.223], [3.691, 4.245, 20.316], [1.846, 6.448, 18.128], [3.541, 4.398, 22.41], [0.041, 9.648, 22.413], [3.764, 1.717, 17.129], [7.394, 5.934, 16.329], [0.041, 3.025, 23.879], [7.04, 0.586, 23.939], [1.791, 2.988, 21.925], [7.024, 9.357, 20.239], [0.069, 4.033, 20.189], [3.541, 5.836, 23.937], [3.508, 6.909, 20.009], [8.79, 8.238, 21.928], [5.293, 0.262, 22.121], [10.48, 0.13, 18.563], [5.336, 4.127, 18.228], [5.29, 5.512, 22.122], [2.022, 3.907, 18.57], [7.04, 9.648, 22.415], [2.682, 10.013, 14.684], [1.792, 6.983, 23.508], [5.292, 2.938, 19.851], [1.504, 1.439, 18.105], [7.193, 0.064, 18.183], [8.79, 0.262, 22.126], [7.2, 6.91, 19.497], [5.291, 1.733, 23.508], [8.743, 4.344, 18.369], [8.79, 1.734, 23.51], [5.29, 6.983, 23.511], [7.039, 5.837, 23.935], [5.194, 9.686, 18.292], [3.401, 0.195, 18.431], [8.917, 1.396, 18.209], [0.041, 0.586, 23.935], [1.792, 1.735, 23.508], [10.314, 6.831, 19.491], [0.073, 9.343, 20.236], [1.757, 7.934, 19.701], [7.039, 4.399, 22.41], [10.466, 1.479, 20.14], [0.042, 4.399, 22.409], [3.571, 1.608, 19.874], [7.026, 4.046, 20.328], [5.108, 6.75, 18.105], [8.755, 8.085, 19.86], [1.793, 5.513, 22.118], [0.25, 5.045, 18.387], [3.537, 8.277, 23.88], [8.79, 2.988, 21.926], [3.62, 5.406, 18.556], [0.403, 4.212, 13.796], [10.495, 0.102, 15.631], [0.496, 3.989, 16.661], [2.602, 7.5, 15.509], [1.898, 2.174, 15.021], [8.653, 2.444, 15.713], [6.79, 1.658, 19.441], [5.488, 5.349, 13.701], [7.034, 0.296, 16.351], [0.696, 1.661, 12.724], [3.289, 4.524, 16.436], [5.0, 0.973, 14.742], [2.283, 2.982, 16.661], [1.172, 0.398, 14.253], [3.659, 3.146, 11.795], [8.422, 8.728, 14.932]]}, "structure_after_r2SCAN": {"cell_angstrom": [10.5, 10.5, 29.0], "elements": "Si O O O O O O O O O Si Si O Si O O O O O Si O O Si Si Si O O Si O O O O O Si Si Si Si O O O Si O Si O O Si O Si O O O O O O O Si Si O O Si O Si Si O O Si O O O O O Si Hf Hf O Hf Hf O O O Hf O Hf O O O O O O O O O O O Hf Hf O O O O O O O O O O O Hf O O O Hf O Hf Hf O Hf O O Hf O Hf Hf O O Hf O O Hf O O Hf Hf O Hf O O O Hf O Hf O O Hf Rb O O Rb O Rb O Rb O O O Rb Ta Ta O Rb", "tags": "0100100000001111101000011001101000111101010101101010101100100110000111101112121222122222222111221122211212211212121112121222111221112121111212211111111111111111", "positions_angstrom": [[1.001, 0.464, 6.058], [0.655, 9.126, 9.907], [0.733, 9.462, 5.432], [10.414, 1.648, 5.717], [2.78, 8.779, 11.436], [9.079, 9.995, 8.396], [3.467, 5.588, 7.271], [7.79, 6.24, 5.07], [2.524, 7.428, 5.445], [0.857, 7.606, 7.383], [3.625, 1.691, 6.522], [9.263, 5.832, 5.653], [9.401, 3.026, 11.514], [4.168, 9.52, 11.292], [8.478, 0.965, 12.059], [7.282, 4.05, 11.95], [7.162, 6.611, 11.512], [1.061, 4.887, 7.62], [0.563, 9.544, 12.643], [0.24, 6.236, 8.013], [2.949, 3.075, 7.009], [9.174, 3.035, 7.75], [0.988, 7.881, 5.781], [7.988, 5.238, 11.119], [3.077, 4.516, 11.05], [4.939, 6.402, 5.122], [7.831, 2.153, 5.692], [10.002, 1.528, 11.618], [0.12, 6.343, 9.578], [4.55, 7.909, 7.202], [4.842, 1.854, 9.857], [6.599, 3.22, 7.75], [0.977, 0.293, 7.664], [2.572, 4.368, 7.883], [7.712, 2.44, 11.526], [0.072, 10.373, 8.993], [0.38, 5.88, 11.076], [7.43, 8.946, 10.238], [10.41, 6.859, 5.061], [5.386, 8.563, 11.855], [3.802, 6.824, 6.237], [6.155, 1.964, 12.135], [9.294, 2.764, 6.126], [8.028, 4.828, 9.533], [5.089, 1.95, 5.854], [6.376, 7.808, 10.773], [3.016, 4.233, 9.426], [7.906, 3.385, 8.727], [3.822, 5.693, 11.756], [3.947, 0.714, 7.756], [4.061, 0.489, 11.981], [9.305, 6.053, 7.277], [10.5, 1.035, 10.132], [6.349, 5.993, 7.232], [1.415, 4.673, 11.318], [4.682, 1.93, 11.453], [7.565, 9.588, 8.726], [6.233, 4.165, 5.296], [0.904, 7.191, 11.845], [6.339, 5.727, 5.626], [6.504, 0.295, 8.5], [4.983, 0.553, 8.934], [1.174, 8.73, 11.404], [2.498, 0.951, 5.61], [7.126, 8.416, 7.707], [6.422, 2.822, 6.163], [9.533, 4.225, 5.401], [9.441, 5.613, 11.747], [5.624, 7.161, 9.509], [7.615, 2.305, 9.892], [4.511, 9.734, 9.739], [5.906, 7.376, 7.938], [2.041, 2.134, 19.422], [9.059, 2.443, 19.176], [9.252, 8.937, 17.618], [9.218, 6.65, 22.932], [7.318, 5.057, 17.576], [2.214, 7.904, 21.348], [3.938, 9.1, 19.666], [2.218, -0.071, 21.543], [3.967, 9.316, 21.832], [5.717, 7.904, 21.35], [5.699, 7.788, 19.116], [0.47, 5.5, 23.356], [3.967, 2.693, 23.303], [9.217, 5.177, 21.546], [0.467, 7.94, 23.305], [5.716, 2.653, 21.347], [7.463, 2.692, 23.302], [7.466, 7.942, 23.308], [3.968, 0.253, 23.356], [2.228, 9.034, 17.673], [4.192, 3.992, 19.761], [2.248, 6.096, 17.588], [3.967, 4.065, 21.832], [0.467, 9.314, 21.834], [4.286, 1.463, 16.736], [7.729, 5.148, 15.753], [0.468, 2.691, 23.301], [7.466, 0.252, 23.361], [2.218, 2.654, 21.347], [7.449, 9.044, 19.665], [0.509, 3.684, 19.663], [3.968, 5.502, 23.359], [3.936, 6.642, 19.412], [9.216, 7.904, 21.35], [5.719, -0.072, 21.542], [10.873, -0.202, 17.823], [5.734, 3.774, 17.659], [5.716, 5.179, 21.543], [2.495, 3.567, 18.095], [7.467, 9.315, 21.836], [2.825, 9.596, 14.332], [2.219, 6.649, 22.93], [5.657, 2.585, 19.271], [1.992, 1.089, 17.575], [7.608, -0.27, 17.609], [9.216, -0.072, 21.547], [7.64, 6.608, 18.918], [5.718, 1.4, 22.93], [9.193, 3.988, 17.856], [9.217, 1.4, 22.932], [5.717, 6.65, 22.932], [7.466, 5.503, 23.356], [5.61, 9.333, 17.704], [3.823, -0.155, 17.958], [9.277, 1.077, 17.616], [0.468, 0.252, 23.357], [2.218, 1.401, 22.93], [10.718, 6.488, 18.934], [0.49, 9.006, 19.638], [2.139, 7.609, 19.108], [7.466, 4.066, 21.832], [10.824, 1.132, 19.507], [0.468, 4.065, 21.831], [3.957, 1.282, 19.404], [7.421, 3.726, 19.732], [5.58, 6.398, 17.546], [9.195, 7.782, 19.287], [2.22, 5.179, 21.54], [0.694, 4.69, 17.884], [3.963, 7.943, 23.302], [9.216, 2.654, 21.348], [4.05, 5.12, 18.003], [0.384, 4.11, 13.72], [10.864, -0.107, 15.595], [0.939, 3.536, 16.23], [2.94, 6.918, 14.061], [2.428, 1.802, 14.59], [8.679, 2.355, 15.284], [7.183, 1.326, 18.871], [5.646, 4.876, 13.91], [7.427, -0.018, 15.778], [0.58, 1.526, 12.806], [3.699, 4.239, 15.919], [5.238, 0.351, 14.441], [2.781, 2.662, 16.224], [1.413, 0.167, 14.106], [3.614, 3.097, 11.759], [8.486, 8.911, 13.748]]}, "run_times": ["melt and quench of 2 cells with the learned potential PET-MAD, 64 runs (160 atoms): 2,483 to 6,581 s each on 4 vCPUs (AMD EPYC, Intel Xeon).", "r²SCAN relaxation, 122 runs (160 atoms): 119 to 1,539 s each on 16 vCPUs (AMD EPYC, Intel Xeon).", "HSE06 single point, 3 runs (160 atoms): 380 to 467 s each on 16 vCPUs (AMD EPYC)."]}